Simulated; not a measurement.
{"material": "amorphous Si₅₄N₄₆ at 2.952 g/cm³", "nominal_atomic_percent": {"N": 46.0, "Si": 54.0}, "how_its_cells_were_made": "Learned potentials (NEPs) cooled 6 melts of about 100 atoms (starting temperature 3500 to 4100 K) at 6.2 to 29 K/ps, at the stated density. Of several coolings of each, the amorphous one of lowest energy was annealed by the learned potential PET-MAD. The amorphous ones were 6 from NEP89. VASP, in r²SCAN+rVV10 without spin, then relaxed each glass's atoms at 0 K. Springs hindered gas molecules from forming while it was hot. The density is an input. So fast a quench leaves far more dangling bonds than a real film has, and the composition may really crystallise or unmix.", "cells": 6, "density": {"method": "It's an input.", "g_per_cm3": 2.95}, "pressure": {"method": "The static pressure at that density, in r²SCAN+rVV10 by our DFT code.", "known_error": "It was within 1.5 GPa of VASP's in 19 films. It depends on the quench, and isn't a prediction of a deposited film's stress.", "gpa": 1.6}, "thermal_conductivity": {"method": "Calculated by the harmonic theory of Allen and Feldman, in r²SCAN+rVV10 without spin, by our plane-wave PAW DFT code. That relaxed each cell's atoms again at its volume, to 0.003 eV/Å, and found its force constants by perturbation theory, at 500 eV and the k-point (¼, ¼, ¼). They were interpolated to 4×4×4 wavevectors, with the long-ranged forces of the Born charges. Those forces are left out in cell 5, where the filled and empty levels at that k-point, which may be a defect's, lie within 0.5 eV, and the levels there are smeared by 0.05 eV. A mode's diffusivity sums its couplings to the others by the heat flux, and we gave that sum's delta function a Gaussian's standard deviation of 1.6 meV, which is four spacings of the lower half of the modes. The modes have Bose–Einstein statistics, and the structure is frozen at every temperature. Anharmonicity, the long free paths of sound waves, any electrons' heat and a film's interfaces are left out.", "known_error": "It failed its check, and can read far too low. For 17 films of silicon nitride, silicon and carbon at room temperature, it gave a median 0.7 of the measured value, and 0.4 to 1.0 for eight in ten. It told them apart no better than one constant does. Hydrogenated silicon came out at a third of the measured value, and a bulk diamond-like carbon at under a tenth. Three carbon films read 0.8 to 1.5 at room temperature, and 0.4 to 0.9 at 100 K.", "numerical_tests": "In tests on ten networks' cells, more k-points moved the value at 300 K by 1% or less, and the Born charges' forces by up to 3%. Twice the atoms raised silicon's by 11%. VASP's force constants, with our own sum, agreed within about 1% in one cell.", "cautions": ["Some of these results are doubtful; see the notes after them."], "at_300_k_w_per_m_k": 1.19, "its_standard_error_over_the_cells": 0.008, "by_cell_at_300_k_w_per_m_k": {"1": 1.2, "2": 1.19, "3": 1.22, "4": 1.21, "5": 1.17, "6": 1.17}, "thermal_diffusivity_at_300_k_mm2_per_s": 0.582, "by_temperature_w_per_m_k": {"100 K": 0.482, "150 K": 0.756, "200 K": 0.954, "250 K": 1.09, "300 K": 1.19, "400 K": 1.32, "500 K": 1.4, "600 K": 1.44}, "notes_on_the_results": {"cautions": ["In cell 4, halving or doubling the Gaussian changes the value at 300 K by 10%.", "In every cell, halving or doubling the Gaussian changes the value at 100 K by 14 to 23%."]}}, "minimum_thermal_conductivity": {"method": "Cahill and Pohl's formula, for comparison, with the speeds of sound from Voigt's averages of VASP's r²SCAN+rVV10 elastic constants. For those a learned potential proposed how the ions follow a strain.", "known_error": "For 17 films, the value at 300 K was a median 0.75 of the measured one, and 0.55 to 1.5 for eight in ten. It told them apart no better than one constant does.", "longitudinal_and_transverse_speeds_km_per_s": [9.69, 5.56], "at_300_k_w_per_m_k": 1.5, "at_high_temperature_w_per_m_k": 2.2}, "thermodynamics": {"method": "Our harmonic sums over the same r²SCAN+rVV10 modes of our DFT code, at constant volume.", "known_error": "They weren't checked against measurements. They leave out anharmonicity, expansion, the glass transition and the configurational entropy.", "heat_capacity_j_per_g_k": {"100 K": 0.182, "150 K": 0.339, "200 K": 0.479, "250 K": 0.598, "300 K": 0.696, "400 K": 0.836, "500 K": 0.926, "600 K": 0.985}, "vibrational_entropy_at_300_k_j_per_k_and_mole_of_atoms": 11.7, "zero_point_energy_mev_per_atom": 100.0}, "vibrations": {"method": "Our sums over the same harmonic r²SCAN+rVV10 modes and Allen–Feldman diffusivities of our DFT code, with the cells pooled. A participation ratio is 1 where all atoms share a mode's energy equally.", "known_error": "They weren't checked against measurements. In four cells of various glasses, VASP's wavenumbers agreed within about 5 cm⁻¹ (root mean square). So small a cell describes the lowest band poorly, and overstates a localised mode's participation ratio.", "columns": ["per cent of the modes", "their mean diffusivity in mm²/s", "per cent of the conductivity at 300 K", "their mean participation ratio at Γ", "per cent of the infrared intensity at Γ, by the Born charges of cells 1, 2, 3, 4 and 6"], "by_wavenumber_per_cm": {"0 to 100": [1.0, 2.959, 8.7, 0.08, 0.1], "100 to 200": [9.2, 0.893, 22.3, 0.38, 0.7], "200 to 300": [13.3, 0.72, 24.3, 0.5, 1.1], "300 to 400": [14.8, 0.628, 21.1, 0.5, 3.0], "400 to 500": [13.3, 0.455, 12.0, 0.45, 6.4], "500 to 600": [10.1, 0.338, 5.6, 0.36, 4.9], "600 to 700": [8.3, 0.249, 2.8, 0.3, 6.1], "700 to 800": [6.1, 0.094, 0.6, 0.12, 17.6], "800 to 900": [9.8, 0.145, 1.2, 0.18, 30.3], "900 to 1000": [9.5, 0.176, 1.1, 0.18, 21.7], "1000 to 1100": [4.3, 0.166, 0.4, 0.12, 7.0], "1100 to 1200": [0.4, 0.081, 0.0, 0.02, 1.0], "1200 to 1300": [0.1, 0.001, 0.0, 0.02, 0.0], "1300 to 1400": [0.1, 0.0, 0.0, 0.02, 0.0]}}, "dielectric_response": {"method": "Perturbation theory in r²SCAN+rVV10 by our DFT code, on a shifted 2×2×2 mesh, with the ions' part from the harmonic modes at Γ. One soft mode can dominate that part in a cell, so these are medians over cells 1, 2, 3, 4 and 6.", "known_error": "These weren't checked against measurements, and defect levels in a quenched cell's gap can inflate them. In 16 cells the electronic constant was a median 7% above that of a method in VASP, and the static one 11%.", "electronic_dielectric_constant": 7.16, "static_dielectric_constant": 12.4, "mean_born_charges_e": {"N": -2.9, "Si": 2.47}}, "run_times": ["r²SCAN+rVV10 relaxation, perturbation theory with a field and Allen–Feldman sums in our DFT code, 5 runs (100 atoms): 665 to 705 s each on 16 vCPUs (AMD EPYC).", "r²SCAN+rVV10 relaxation, perturbation theory and Allen–Feldman sums in our DFT code (100 atoms): 524 s on 16 vCPUs (AMD EPYC)."]}